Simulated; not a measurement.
{"formula": "Ba4BiSbO", "space_group": "I4mm", "property": "large polarons", "method": {"name": "r²SCAN+rVV10, by Fröhlich's model and Feynman's solution of it, from the band masses, the Born charges and the vibrations at Γ, with the response to a field in r²SCAN", "program": "dft", "known_error": "In our tests on six simple semiconductors and halides, the electrons' coupling lay within 20% of the value that follows from measurements in five (listed by Devreese, arXiv:cond-mat/0004497) and was half of it in CuCl (whose measured phonon we took from memory), and holes, edges of d or f bands and compounds of Pb, Bi or Po weren't tested."}, "notes": ["Spin–orbit coupling is left out. Where an edge is made of the levels of Bi or Sb, other than s levels, it can change that carrier's mass severalfold, and the other values change with the mass.", "Masses are in electron masses, at the polar phonons' energy from each band edge, and α is the Fröhlich coupling. The model leaves out short-range forces, which can trap a carrier whatever its α.", "Here k is in the reciprocal vectors of the cell that is given.", "The remaining notes are on the crystal's structure and ground state.", "The ground state's two gaps alone don't show whether spin–orbit coupling has inverted the bands.", "Without spin–orbit coupling, the gap in r²SCAN+rVV10 of a compound of Pb, Bi or Po can be far wider than the real one, as it is in PbTe and Bi₂Te₃.", "With spin–orbit coupling a gap in r²SCAN+rVV10 is usually too narrow, unless the bands are inverted, so it needn't be nearer the real one than the gap without."], "caution": "Some of these results are doubtful; see the notes after them.", "structure": {"cell": {"a": 5.237, "c": 18.7}, "sites": [["Ba", "2a", 0, 0, 0], ["Ba", "2a", 0, 0, 0.3462], ["Ba", "4b", 0, 0.5, 0.1625], ["Bi", "2a", 0, 0, 0.8028], ["Sb", "2a", 0, 0, 0.5291], ["O", "2a", 0, 0, 0.1426]], "relaxed_in": "r²SCAN+rVV10", "starting_structure": "a calculated one from the Open Quantum Materials Database"}, "values": {"electron_frohlich_coupling": 0.962, "electron_polaron_binding_meV": 20, "electron_polaron_mass_m_e": 0.27, "hole_frohlich_coupling": 1.19, "hole_polaron_binding_meV": 24, "hole_polaron_mass_m_e": 0.43, "mean_longitudinal_polar_phonon_meV": 20}, "ground_state": {"method": "r²SCAN+rVV10", "program": "dft", "energy_above_hull_meV_per_atom": 0, "magnetic_order": "none"}, "notes_on_the_results": {"notes": ["ε∞ is 8.36 and ε₀ is 21.6, and 1/ε∞ − 1/ε₀, as a mean over directions, is 0.0729. The longitudinal polar modes that screen most lie between 11 and 32 meV.", "Electrons, at the zone-boundary point k = (0, 0, 1): the conductivity mass is 0.22, and α uses ⟨√m⟩² = 0.25. Summed over the polar modes, α is 0.96, and with a mean phonon of 20 meV the length √(ħ/2mω) is 27.6 Å. The polaron is bound by 19.6 meV, and its mass is 0.27. With the band's anisotropy, the coupling is taken to add to the polaron's mass as α = 1.12 would in a round band. By direction and band, the masses run from about 0.16 to 0.79 or more, so one mass stands for them only roughly.", "Holes, at the zone-boundary point k = (0, 0, 1): the conductivity mass is 0.33, and α uses ⟨√m⟩² = 0.38, over 2 bands. Summed over the polar modes, α is 1.19, and with a mean phonon of 20 meV the length √(ħ/2mω) is 22.3 Å. The polaron is bound by 24.3 meV, and its mass is 0.43. With the band's anisotropy, the coupling is taken to add to the polaron's mass as α = 1.53 would in a round band. By direction and band, the masses run from about 0.11 to 2.2 or more, so one mass stands for them only roughly.", "With so narrow a calculated gap, ε∞ and a light band's mass can be far off, and the polarons' values with them.", "Spin–orbit coupling may invert the bands, and these values, which leave it out, could then be far off.", "The remaining notes are on the crystal's structure and ground state.", "The crystal's relaxation moved far from the starting structure."]}, "run_times": {"this_property": ["r²SCAN+rVV10 finite-difference Γ-point phonons with their ground state (7 atoms, 100 k-points): 34 s on 16 vCPUs (AMD EPYC).", "r²SCAN DFPT permittivity and Born charges with their ground state (7 atoms, 100 k-points, 600-point k-mesh for the density and further k-points of its own for the field's response): 29 s on 16 vCPUs (AMD EPYC).", "r²SCAN+rVV10 single point with band energies (7 atoms, 100 k-points, bands at 49 k-points): 14 s on 4 vCPUs (AMD EPYC).", "Together these used 18 vCPU-minutes."]}}